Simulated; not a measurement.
{"step": "cyclo[CCHCHCHCH]* → cyclo[CCCHCHCH]* + H*", "face": "CoSi₂(111)", "about": "Part of a network of reactions for the thermal atomic layer deposition of CoSi2 on itself. The slab was cut from the crystal at rev-vdW-DF2's lattice (a = 5.349 Å), and is 10.7 Å thick, with its lowest 50% of atoms held and Si outermost. In rev-vdW-DF2 it had the lowest surface energy of 18 endings of 9 low-index faces that aren't polar, each in its smallest cell, at chemical potentials midway between those of the film's equilibria with its two neighbouring solids. In rev-vdW-DF2's tests of this slab with Cl, CO and an adatom, a finer k-mesh than the energies' moved an energy of adsorption by up to 0.02 eV (1.6%), a wider cell (where the site was the same) by 0.01 eV (1.2%), and more held layers by 0.09 eV (7.5%), where the percentages are of those energies' mean size.", "method": "Plane-wave PAW DFT in our DFT code. rev-vdW-DF2 made the structures and vibrations, from starts that learned potentials proposed, and r²SCAN+rVV10, optB88-vdW and RPBE are single points on those structures. optB88-vdW is close kin to rev-vdW-DF2, so their agreement shows little, and RPBE has no dispersion, so it binds large fragments too weakly. A star marks what is adsorbed. Each fragment is alone in its cell on a clean face, where a film that grows is crowded and rough. Energies are electronic, with no zero-point energy unless they say so. The slab is Co36Si72, with its lowest 54 atoms held, in a cell of 1.12 nm² by 27.5 Å, with a dipole correction. Its k-mesh is 2×2 shifted for structures and 3×3 shifted for energies, which are extrapolated from a Gaussian smearing of 0.2 eV. Each energy had a search for lower electronic states. rev-vdW-DF2's also tested for a magnet, and the other methods have spin only where it found one. Wavenumbers are with the slab held still, so by the reduced mass the stretch of a bond to one of its atoms is too low, by up to about half where that atom is much the lighter. Reactants and products are each at their lowest found, and apart, from runs that aren't among those timed here. Atoms count as bonded within 1.22 times the sum of their covalent radii plus 0.1 Å, and hollows of different stacking aren't told apart.", "search": "The learned potential PET-MAD began 18 scans and 40 guesses with the bonds half made, and refined the lowest, which it also tried at 24 other places. Another learned potential climbed from 32 copies of the lowest tops. DFT tried 3 of the lowest paths, and a lower one may exist. Moves between sites and conformers are taken to be faster than the step. One calculator jumped between all these structures, which is the likely cause of any warning on its trajectory's energy.", "known_errors": ["Against 15 barriers of small molecules on Ru, Rh, Ir and NiAl, derived from measurements (three are those of functionals that match molecular beams, one of them RPBE), the mean absolute error was 0.41 eV (46% of the mean size) in rev-vdW-DF2, 0.50 (55%) in r²SCAN+rVV10, 0.35 (39%) in optB88-vdW and 0.16 (18%) in RPBE. On average rev-vdW-DF2 put the 7 from the gas 0.56 eV (77%) too low, the 5 splittings on the surface 0.29 eV (31%) too low and the 3 recombinations 0.28 eV (22%) too high. In rev-vdW-DF2, 29 differences between them of over 0.2 eV (0.87 on average) were 58% off, and 86% had the right sign. So rev-vdW-DF2 missed our pass mark (0.2 eV and 25%, with differences under 50% off and 85% right in sign). RPBE met it. Trends between faces are barely tested. No measured case had a halogen, a precursor or a large ligand, or was on Mo or a silicide.", "A random 162 steps were searched again on PET-MAD alone, about three times as hard and from another seed. In rev-vdW-DF2 its top was over 0.1 eV lower (about 14% of a typical barrier) in 24, and that much higher in 11. Only 10 of the lower ones were converged saddles that lead to the products, and those were at most 0.5 eV lower.", "As a test of the program alone, VASP made r²SCAN+rVV10 single points on the same structures for 1099 steps of smaller fragments without spin. Its barriers differed from our DFT code's by a mean 0.004 eV (0.6% of their mean size), and by at most 0.03."], "outcome": "The top is a saddle that was converged on DFT's forces, with a negative curvature along its mode. DFT relaxations from its two sides gave the structures before and after it. Those could stop at 0.05 eV/Å, so either may be a shelf and no true minimum.", "top_above_the_reactants_eV": {"rev-vdW-DF2": 1.04, "r²SCAN+rVV10": 1.05, "optB88-vdW": 1.12, "RPBE": 1.0, "range": "0.12 eV, 11% of their mean size (0.08 eV without RPBE)"}, "reaction_energy_eV": {"rev-vdW-DF2": 0.09, "r²SCAN+rVV10": 0.01, "optB88-vdW": 0.13, "RPBE": 0.18, "range": "0.17 eV, 166% of their mean size (0.12 eV without RPBE)", "signs": "too near zero to tell"}, "rates": {"about": "By transition-state theory, at kT/h over the highest in free energy of the top and the two sides, with no tunnelling, diffusion or count of equivalent paths. Where two fragments meet, a constant is per site, and is to be multiplied by both coverages. The adsorbate's atoms vibrate harmonically on a rigid slab, with imaginary modes and those under 50 cm⁻¹ raised to that, which understates the entropy of what is loosely bound.", "°C": [200, 300, 400], "forward": {"rev-vdW-DF2_zero_point_change_to_the_top_eV": -0.16, "rev-vdW-DF2_prefactor_over_the_top_at_300_°C_per_s": "4.8e+12", "log10_rate_constant_per_s": {"rev-vdW-DF2": [3.2, 4.9, 6.1], "r²SCAN+rVV10": [3.1, 4.8, 6.0], "optB88-vdW": [2.4, 4.2, 5.5], "RPBE": [3.7, 5.3, 6.4], "range": [1.3, 1.1, 0.9], "range_without_RPBE": [0.8, 0.7, 0.6]}}, "backward": {"rev-vdW-DF2_zero_point_change_to_the_top_eV": -0.04, "rev-vdW-DF2_prefactor_over_the_top_at_300_°C_per_s": "2.2e+13", "log10_rate_constant_per_s": {"rev-vdW-DF2": [3.5, 5.3, 6.5], "r²SCAN+rVV10": [2.6, 4.6, 5.9], "optB88-vdW": [3.2, 5.0, 6.3], "RPBE": [5.0, 6.5, 7.6], "range": [2.4, 1.9, 1.7], "range_without_RPBE": [0.9, 0.7, 0.6]}}}, "in_rev-vdW-DF2": {"apart": {"cyclo[CCHCHCHCH]*": "C to 1 Co and 1 Si; C to 1 Si", "cyclo[CCCHCHCH]*": "C to 1 Si (×2); C to 1 Co and 1 Si", "H*": "H to 1 Co and 1 Si"}, "along_the_path": {"before": {"eV_against_the_top_on_the_structures_mesh": -1.07, "parting_C2–H3_Å": 1.09, "bonded": "C to 1 Co and 1 Si; C to 1 Si"}, "top": {"eV_against_the_top_on_the_structures_mesh": 0.0, "parting_C2–H3_Å": 1.66, "bonded": "C to 1 Co and 1 Si (×2); H to 1 Co and 1 Si"}, "after": {"eV_against_the_top_on_the_structures_mesh": -0.42, "parting_C2–H3_Å": 2.47, "bonded": "C to 1 Co and 1 Si (×2); H to 1 Co and 1 Si"}}, "at_the_top": {"bonds_to_the_slab_Å": {"C1–Si(s)": [1.94], "C1–Co(s)": [2.15], "C2–Si(s)": [1.9], "C2–Co(s)": [2.18], "H3–Co(s)": [1.59], "H3–Si(s)": [1.83]}, "own_bonds_Å": {"C1–C2": 1.53, "C2–C4": 1.43, "C4–H5": 1.09, "C4–C6": 1.4, "C6–H7": 1.09, "C1–C8": 1.42, "C6–C8": 1.4, "C8–H9": 1.09}, "bader_charge_e": -1.52, "bader_charges_e": {"C1": -0.72, "C2": -0.7, "H3": -0.17, "C4": -0.03, "H5": 0.06, "C6": -0.02, "H7": 0.04, "C8": -0.03, "H9": 0.05}, "work_function_eV": {"clean": 5.15, "with_it": 4.58}, "d_band_centre_of_the_bonded_atoms_when_clean_eV": -1.26, "largest_move_of_a_slab_atom_Å": 0.37, "wavenumbers_cm-1": "754i 83 134 183 246 297 377 573 622 697 746 787 820 837 904 943 1060 1081 1116 1193 1288 1400 1427 1550 3102 3113 3130", "structure_Å": "C1 0.00 0.00 1.21; C2 -1.39 -0.64 1.28; H3 -2.77 0.24 1.03; C4 -1.50 -1.19 2.59; H5 -2.37 -1.75 2.95; C6 -0.31 -0.97 3.30; H7 -0.12 -1.29 4.32; C8 0.59 -0.29 2.47; H9 1.61 -0.01 2.74; Co(s) 0.80 -0.71 -0.65; Si(s) 0.61 1.50 0.13; Co(s) -2.84 -0.56 -0.34; Si(s) -1.03 -1.92 -0.09; Si(s) -3.03 1.73 0.01"}}, "run_times": ["a search for a fragment's poses with the learned potential PET-MAD (117 atoms): 1,031 s on 16 vCPUs (AMD EPYC).", "a search for a step's saddles with the learned potential PET-MAD (117 atoms): 1,452 s on 16 vCPUs (AMD EPYC).", "rev-vdW-DF2 search for a saddle and its ends in our DFT code, with the learned potential PET-MAD choosing the steps, 2 runs (117 atoms): 666 to 1,287 s each on 16 vCPUs (AMD EPYC).", "rev-vdW-DF2 relaxation of a slab in our DFT code (108 atoms): 32 s on 16 vCPUs (AMD EPYC).", "rev-vdW-DF2 single point on a slab in our DFT code, with a search for lower electronic states, 3 runs (108 to 117 atoms): 19 to 368 s each on 16 vCPUs (AMD EPYC).", "r²SCAN+rVV10 single point on a slab in our DFT code, with a search for lower electronic states, 2 runs (108 to 117 atoms): 115 to 271 s each on 16 vCPUs (AMD EPYC).", "optB88-vdW single point on a slab in our DFT code, with a search for lower electronic states, 2 runs (108 to 117 atoms): 45 to 115 s each on 16 vCPUs (AMD EPYC).", "RPBE single point on a slab in our DFT code, with a search for lower electronic states, 2 runs (108 to 117 atoms): 34 to 51 s each on 16 vCPUs (AMD EPYC).", "searches for saddles and their ends with a learned potential, and not DFT (117 atoms): 18 s on one shared H100.", "rev-vdW-DF2 force constants of an adsorbate by finite differences in our DFT code, 2 runs (117 atoms): 582 to 736 s each on 16 vCPUs (AMD EPYC)."]}